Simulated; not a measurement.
{"formula": "AgVO3·H2O", "space_group": "Pnma", "property": "point defect", "of": {"defect": "Si on V's site"}, "method": {"name": "r²SCAN+rVV10 supercell at one k-point, searched from several starting structures in PBEsol, relaxed in VASP, given its energies by single points in our DFT code, corrected for its size, and set against HSE06's band edges", "program": "VASP 6.6.1 for the supercells' structures, with our DFT code for their energies, our DFT code for the band edges and the permittivity, and pydefect 0.10.1 for the correction", "known_error": "Twenty-four acceptors' levels were 0.26 eV from measured ones on average, and mostly too deep, and localised holes were up to 0.8 eV too deep; formation energies were 0.5 eV off for Schottky and Frenkel pairs, nearly all in halides, and a like calculation of neutral oxygen vacancies was 0.8 eV off. All those tests but the oxygen vacancies' had VASP's energies for the supercells, and not our DFT code's. The cells weren't relaxed again in our DFT code, which would usually change the energies only slightly. A capture's relaxation and emission peak are more sensitive to that."}, "notes": ["The remaining notes are on the crystal's structure and ground state.", "r²SCAN+rVV10 puts Cu's and Ag's filled d levels too high, so such a compound's gap is typically 0.8 to 1.5 eV too narrow, and can close."], "caution": "Some of these results are doubtful; see the notes after them.", "values": {"host_band_gap_eV": 3.33, "stable_charges": [0, -1], "further_charges_may_be_stable": true, "transition_levels": [{"charges": "0/-1", "above_valence_band_eV": 1.34, "below_conduction_band_eV": 1.99, "kind": "hole localised at the defect"}], "formation_energy_with_fermi_level_at_valence_band_top_eV": {"+1": 3.0, "0": 2.0, "-1": 3.34}, "formation_energy_with_fermi_level_in_mid_gap_eV": 1.67, "growth_for_these_energies": {"favours_the_defect": "most", "chemical_potentials_from_elements_at_0_K_eV": {"Si": -6.96, "V": -6.12}, "in_equilibrium_with": ["the phases into which the crystal would decompose, in its place", "elemental Ag", "O₂ gas at 1000 K and 1 bar", "solid AgVO₃ from the Materials Project", "solid SiO₂ from the Materials Project"]}, "unpaired_electrons": {"0": 1, "-1": 0}, "capture_of_a_carrier": {"charge_before": 0, "captures": "electron", "zero_phonon_line_eV": 1.99, "relaxation_energy_eV": 0.5, "mean_phonon_energy_meV": null, "huang_rhys_factor": null, "classical_barrier_to_nonradiative_capture_eV": null, "emission_peak_if_radiative_eV": 1.49, "emission_width_at_300_K_eV": null}}, "structure": {"cell": {"a": 6.565, "b": 3.69, "c": 15.382}, "sites": [["Ag", "4c", 0.0861, 0.25, 0.0941], ["V", "4c", 0.3804, 0.25, 0.9387], ["O", "4c", 0.0842, 0.25, 0.4685], ["O", "4c", 0.1243, 0.25, 0.9453], ["O", "4c", 0.1995, 0.25, 0.2282], ["O", "4c", 0.4513, 0.25, 0.8372], ["H", "8d", 0.1427, 0.0449, 0.2608]], "relaxed_in": "r²SCAN+rVV10", "starting_structure": "a measured one from the Crystallography Open Database"}, "ground_state": {"method": "r²SCAN+rVV10", "program": "our DFT code", "energy_above_hull_meV_per_atom": 57, "magnetic_order": "none"}, "notes_on_the_results": {"notes": ["Charges from +1 to −1 were calculated, in a supercell of 128 atoms whose images lie 9.9 Å apart. There, at one mean-value k-point, away from Γ, VASP relaxed a range of defect structures with PBEsol, and then, with r²SCAN+rVV10, the best at each charge that the defect held. A relaxation stops, often at its first step in the second functional, once it is predicted to gain under 4 meV more in the first or 8 meV in the second, and that gain is counted. One that runs out of steps may have up to 50 meV left. The size correction (after Kumagai and Oba) uses a static permittivity taken as 6.3 to 14.6 by axis. In our DFT code's perturbation theory with r²SCAN a polar vibration is too near zero in frequency to fix the permittivity, and that vibration is taken as real and very soft.", "Aligned by the mean electrostatic potential, HSE06's valence-band top lies 0.73 eV below r²SCAN+rVV10's, and its conduction-band bottom 0.57 eV above r²SCAN+rVV10's, whose gap is 2.04 eV with the supercell's settings. Unless it is said below, a deep level stays put while those edges move, so its depth changes by that edge's shift.", "The formation energies and levels are from single points in our DFT code with r²SCAN+rVV10, at the same k-point, on the structures that VASP relaxed: the perfect cell's and the defect's at charges of +1, 0 and −1, and also as the trapped hole distorts it. The elements' energies are our DFT code's too, as the chemical potentials are. The structures, the spins, the orbitals that decide which states count and the relaxation that follows a capture are VASP's. So are r²SCAN's own gap and band edges above, and the energy by which the perfect crystal traps a carrier, which therefore compares only roughly with the energies here. The further structures were compared by VASP's energies too.", "At the level (0/−1) the hole is localised on a single Ag (one with 4 O neighbours). Its energy is taken from the orbital that it empties, in the distorted cell with that orbital filled, since r²SCAN would spread it out, and moves with the valence-band top from r²SCAN to HSE06. It isn't known whether the defect can turn positive, since no starting structure put a second hole into the first one's distortion.", "At a charge of −1, it has 5 O at 1.59 to 1.89 Å, where V had 5 O at 1.63 to 1.96 Å. At a charge of 0 the defect has the localised hole. 62% of its orbital is on one Ag, with 10% on one O nearby. The Ag's 4 bonds to O, of 2.16 to 2.51 Å, shorten by between 0.08 and 0.13 Å.", "These energies put the crystal 57 meV per atom above its competing phases of other formulas, so it is taken as level with them, which narrows the chemical potentials' range or fixes them.", "At a charge of 0 the defect can capture an electron from the conduction-band bottom, which frees 1.99 eV. The atoms then move, and give 0.50 eV to phonons, so the emission peaks at 1.49 eV. Of that relaxation, 0.24 eV is the correction for the cell's size, mostly for the ions' polarisation beyond it. The motion and its forces are only those within the cell. By the forces that set off that motion, the phonons' mean energy is 113 meV, and so the Huang–Rhys factor is 4.5. That makes the band 0.56 eV wide at half its height in the cold, and 0.57 eV at 300 K. The two states' parabolas cross 1.1 eV up, which is the classical barrier to capture without light. The atoms can also come to rest in another structure, as the check of that charge shows. Any error in HSE06's gap passes into these energies. One pair of parabolas doesn't describe a move with two such ends, so the phonons' energy, the Huang–Rhys factor, the width and the barrier can't be trusted. The electron is taken from its band's edge, though by this method it first traps itself in this crystal, by 0.48 eV, which would lower the zero-phonon line by as much. In our tests in GaN, this method's emission peaks were 0.15 to 0.9 eV too low.", "As a check, the structure that traps the hole was relaxed in r²SCAN+rVV10 without it, at a charge of −1. It ended in another structure, 0.03 eV below the state that is counted. The values leave that gain out.", "By this method a hole also traps itself in the perfect crystal, by 0.59 eV, so no more than the rest of its depth binds it to the defect.", "H₂ and O₂ are taken as no richer than at 1000 K and 1 bar, and all else is at 0 K. No growth is in equilibrium with so unstable a crystal. Its own atoms' chemical potentials are on average 0.06 eV higher than those that are used, and one element's may be many times that, which would shift the formation energies, but not the levels.", "At a charge of +1, where it isn't stable, the last carriers may be the band's own, which only so small a cell holds near the defect. Only the nearest neighbours are listed, so longer bonds may be left out. In such a compound of V, HSE06's gap may be too wide as well as too narrow, and the levels' depths err with it. The edges' error also passes into the formation energies of charged states, and of those with a shallow or localised carrier.", "The remaining notes are on the crystal's structure and ground state.", "The crystal's relaxation moved far from the starting structure.", "Its volume ends 9% smaller and its cell's a ends 8% shorter than in the measured structure from which it began. The calculation leaves out thermal and zero-point expansion."]}, "run_times": {"this_property": ["Our DFT code, r²SCAN single point (32 atoms, 24 k-points): 12 s on 4 vCPUs (AMD EPYC).", "Our DFT code, r²SCAN single point (32 atoms, 108 k-points): 17 s on 16 vCPUs (AMD EPYC).", "Our DFT code, r²SCAN single point with band energies, 3 runs (32 atoms, 24 k-points): from 10 s (bands at 25 k-points) to 14 s (bands at 36 k-points) on 16 vCPUs (AMD EPYC), summing to 38 s.", "Our DFT code, HSE06 single point with band energies (32 atoms, 24 k-points, bands at 3 k-points): 2.7 min on 16 vCPUs (AMD EPYC).", "Our DFT code, r²SCAN single point with band energies (32 atoms, 64 k-points, bands at 4 k-points): 9 s on 16 vCPUs (AMD EPYC).", "Our DFT code, r²SCAN DFPT Γ-point phonons, permittivity and Born charges with their ground state (32 atoms, 40 k-points, further k-points of its own for the field's response): 76 s on 16 vCPUs (AMD EPYC).", "pydefect, finite-size charge corrections, 18 runs: 2 to 10 s each on 4 vCPUs, summing to 79 s.", "Our DFT code, r²SCAN+rVV10 single point, 5 runs (128 atoms, 1 k-point): from 97 s to 4.4 min (spin-polarised) on 4 vCPUs (Intel Xeon), summing to 13 min.", "Our DFT code, r²SCAN+rVV10 single point with band energies, 2 runs (32 atoms, 64 k-points): 43 s (bands at 14 k-points) and 48 s (bands at 4 k-points) on 4 vCPUs (Intel Xeon).", "Its runs, timed or not, include those on the perfect crystal, and any on an element, but not those behind its hull of competing phases."]}}